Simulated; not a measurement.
{"formula": "Y5AsSe5", "space_group": "C2/m", "property": "Bader charges", "method": {"name": "r²SCAN+rVV10, with Bader's analysis of the density", "program": "our DFT code", "known_error": "In our tests on over 100 crystals, our DFT code's and VASP's mean charges of an element differed by 0.01 e in the median, and by about 0.3 e at most, in perchlorates, where our DFT code's match a calculation with all the electrons."}, "notes": ["Sites are numbered by element in the order of the structure's list, and are given only where an element's atoms differ by 0.05 e or more.", "A Bader charge is not an oxidation state: in a salt it's usually smaller, and in an alloy it also counts how the atoms share the space.", "Our own script averages the atoms' charges, and gives any maximum of the density on a bond between two like atoms of a non-metal or metalloid to those atoms.", "Electrons between the atoms, as in an electride, count as an atom's unless the density has a maximum there."], "values": {"mean_charges_e": {"Y": 1.83, "As": -1.98, "Se": -1.43}, "charges_of_unlike_sites_e": {"Se1": -1.37, "Se2": -1.45, "Se3": -1.44}, "mean_basin_volumes_Å3": {"Y": 15.5, "As": 33.0, "Se": 34.4}}, "structure": {"cell": {"a": 12.836, "b": 5.731, "c": 8.1, "beta": 108.37}, "sites": [["Y", "2a", 0, 0, 0], ["Y", "4i", 0.3371, 0, 0.6678], ["Y", "4i", 0.3398, 0, 0.1713], ["As", "2b", 0, 0.5, 0], ["Se", "2d", 0, 0.5, 0.5], ["Se", "4i", 0.1678, 0, 0.3348], ["Se", "4i", 0.1689, 0, 0.8348]], "relaxed_in": "r²SCAN+rVV10", "starting_structure": "a calculated one from the Alexandria database"}, "ground_state": {"method": "r²SCAN+rVV10", "program": "our DFT code", "energy_above_hull_meV_per_atom": 0, "magnetic_order": "none"}, "run_times": {"this_property": ["Our DFT code, r²SCAN+rVV10 single point with Bader charges (11 atoms, 288 k-points): 22 s on 16 vCPUs (AMD EPYC)."]}}